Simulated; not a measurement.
{"reaction": "GeCl2(py) → GeCl2 + pyridine", "what": "Loss of py from dichloro(pyridine)germanium as a neutral molecule, in the gas", "ligands": {"py": "pyridine"}, "about": "Each species is calculated as one uncharged molecule in vacuum, in its lowest form found, whatever its form in a real solid, liquid or vapour. Molecules are chosen to fill series, and some have never been made.", "series": ["Loss of py from MCl2(py) as a neutral molecule, in the gas", "Loss of L from GeCl2L as a neutral molecule, in the gas"], "method": {"program": "The DFT code, in Gaussian basis sets, with all electrons and scalar relativity (X2C).", "structures": "Shapes, conformers and spins were searched with the learned potential OrbMol-v2. The lowest few of each spin were then relaxed in PBE0-D3(BJ), which also gave the harmonic vibrations. That used x2c-TZVPPall on C and H, and the energies' basis on other atoms.", "energies": "Single points on those structures, each with a search for lower electronic states, in x2c-TZVPPall (quadruple zeta from K on) with added diffuse functions, and with no counterpoise correction. Open shells are unrestricted, and so is a singlet where that lowers it. Each species has the spin that is lowest in ωB97M-V, which is the main method. ωB97M(2) is a double hybrid.", "CCSD(T)": "On restricted Hartree–Fock orbitals, in x2c-TZVPPall, plus MP2's change on going to x2c-QZVPPall with added diffuse functions. Hf to Hg instead have cc-pwCVTZ-PP and cc-pwCVQZ-PP, with core potentials. The valence is correlated, with any shells just under it, and the rest is frozen. It isn't extrapolated to a complete basis.", "thermal_terms": "An ideal gas at 1 bar, of rigid rotors with PBE0-D3(BJ)'s unscaled harmonic vibrations. The entropy of modes under about 100 cm⁻¹ is damped by Grimme's formula. Only one conformer counts, so entropies and free energies of floppy molecules are rough. All the methods share these terms, and the spin–orbit shift.", "charges_and_bond_orders": "Intrinsic charges and spin populations come from the DFT code's own form of intrinsic atomic orbitals, and bond orders are Wiberg–Mayer indices in similar orbitals.", "spin_orbit_coupling": "Only degenerate radicals' first-order lowering is counted, from their PBE0 orbitals, or for a free atom from the DFT code's built-in PBE atom."}, "check_against_measurements": "This reaction counts as unchecked, as the check had too few cases like it. On 25 measured binding enthalpies of neutral ligands (mostly CO on transition metals, and amines and ethers on group 13), ωB97M-V is off by a mean of 13 kJ/mol (12%), and misses the marks that were set beforehand.", "check_of_the_search": "Of 139 random reactions that were searched again, with 2.5 times the effort and other random starts, 0 of 263 species and 2 of 32 saddles came out over 4 kJ/mol lower. The largest fall in a barrier was 41 kJ/mol (13%). The reaction enthalpies moved by a mean of 0.1 kJ/mol (0.04%). That leaves out 1 whose repeat hadn't ended.", "products_less_reactants": {"enthalpy_at_298_K_kJ_per_mol": {"ωB97M-V": 94.1, "PBE0-D3(BJ)": 97.8, "r²SCAN-D4": 99.0, "ωB97M(2)": 97.8, "CCSD(T)": 95.0}, "agreement": "The 5 values agree on its sign. They span 5 kJ/mol, or 5% of ωB97M-V's.", "its_parts_kJ_per_mol": {"ωB97M-V electronic energy": 101.1, "spin–orbit shift": 0.0, "PBE0-D3(BJ) zero-point energy": -5.9, "heating to 298 K": -1.2}, "PBE0-D3(BJ)_entropy_at_298_K_J_per_mol_K": 160, "ωB97M-V_Gibbs_energy_at_1_bar_kJ_per_mol": {"298 K": 46, "500 K": 12, "700 K": -21}, "D3(BJ)_dispersion's_part_of_PBE0's_value_kJ_per_mol": 14.7}, "the_broken_bond_in_PBE0-D3(BJ)": {"ligand": "py", "distances_Å": {"Ge–N": 2.157}, "bond_order": 0.49, "relaxed_force_constant_N_per_m": 84, "ligand's_intrinsic_charge_e": 0.29, "ligand's_Bader_charge_e": 0.14, "electronic_energy_to_part_the_unrelaxed_fragments_kJ_per_mol": 113, "their_relaxation_afterwards_kJ_per_mol": {"the rest": -5, "the ligand": -2}}, "ceilings_on_the_rate": {"method": "A rough ceiling, as no path was searched: the equilibrium constant, times the rate at which the two products would rejoin if every collision of hard spheres 5 Å across did so, and at most kT/h. A barrier to rejoining, a change of spin or the need to line up makes the real rate lower, perhaps by powers of ten. It's the forward rate alone, in the high-pressure limit, so a small molecule at a reactor's pressure can be far slower, and a surface far faster. The rates aren't checked against measurements, and an error of 10 kJ/mol changes one 8-fold at 300 °C. The methods share their entropies, whose error can be tenfold too, and isn't in the spread.", "200 °C": {"log10_of_the_rate_per_s": {"ωB97M-V": 7.9, "PBE0-D3(BJ)": 7.5, "r²SCAN-D4": 7.3, "ωB97M(2)": 7.5, "CCSD(T)": 7.8}, "spread_across_methods_in_powers_of_ten": 0.5, "in_ωB97M-V": {"set_by": "the products' parting", "ΔH_kJ_per_mol": 91, "log10_of_the_prefactor_of_exp(−ΔH/RT)_per_s": 18.0}}, "300 °C": {"log10_of_the_rate_per_s": {"ωB97M-V": 9.7, "PBE0-D3(BJ)": 9.3, "r²SCAN-D4": 9.2, "ωB97M(2)": 9.3, "CCSD(T)": 9.6}, "spread_across_methods_in_powers_of_ten": 0.5, "in_ωB97M-V": {"set_by": "the products' parting", "ΔH_kJ_per_mol": 90, "log10_of_the_prefactor_of_exp(−ΔH/RT)_per_s": 17.9}}, "400 °C": {"log10_of_the_rate_per_s": {"ωB97M-V": 10.9, "PBE0-D3(BJ)": 10.7, "r²SCAN-D4": 10.6, "ωB97M(2)": 10.7, "CCSD(T)": 10.9}, "spread_across_methods_in_powers_of_ten": 0.4, "in_ωB97M-V": {"set_by": "the products' parting", "ΔH_kJ_per_mol": 88, "log10_of_the_prefactor_of_exp(−ΔH/RT)_per_s": 17.8}}}, "species": [{"species": "GeCl2(py)", "name": "dichloro(pyridine)germanium", "formula": "C5H5Cl2GeN", "spin": "singlet", "starts_relaxed": {"by the learned potential": 40, "by DFT, until clearly higher": 1}, "in_PBE0-D3(BJ)": {"bonds_to_the_centre": [{"ligand": "Cl", "count": 2, "distances_Å": {"Ge–Cl": 2.244}, "bond_order": 0.86, "relaxed_force_constant_N_per_m": 163, "ligand's_intrinsic_charge_e": -0.4}, {"ligand": "py", "count": 1, "distances_Å": {"Ge–N": 2.157}, "bond_order": 0.49, "relaxed_force_constant_N_per_m": 84, "ligand's_intrinsic_charge_e": 0.29}], "angles_degrees": {"Cl–Ge–Cl": [99], "Cl–Ge–N": [90]}, "centre's_charge_e": {"intrinsic": 0.51, "Bader": 1.13}, "dipole_moment_D": 7.77, "highest_filled_level_eV": -6.88, "orbital_gap_eV": 4.63, "zero_point_energy_kJ_per_mol": 245.7, "entropy_at_298_K_J_per_mol_K": 417, "strongest_harmonic_infrared_bands_[cm⁻¹,km/mol]": [[335, 95], [363, 43], [712, 50], [1497, 43], [1677, 44]], "atoms_Å": "Ge 0.000 0.000 0.000; Cl -0.094 1.003 -2.005; Cl -0.354 -2.112 -0.668; C 2.655 -0.795 -1.325; C 4.018 -0.963 -1.464; C 4.849 -0.572 -0.425; C 4.291 -0.025 0.718; C 2.917 0.110 0.780; N 2.128 -0.269 -0.221; H 1.950 -1.078 -2.097; H 4.416 -1.393 -2.373; H 5.922 -0.693 -0.507; H 4.903 0.294 1.551; H 2.420 0.531 1.647"}}, {"species": "GeCl2", "name": "germanium dichloride", "formula": "Cl2Ge", "spin": "singlet", "spins_tried": ["singlet", "triplet"], "starts_relaxed": {"by the learned potential": 14, "by DFT, until clearly higher": 7}, "in_PBE0-D3(BJ)": {"bonds_to_the_centre": [{"ligand": "Cl", "count": 2, "distances_Å": {"Ge–Cl": 2.182}, "bond_order": 1.04, "relaxed_force_constant_N_per_m": 213, "ligand's_intrinsic_charge_e": -0.31}], "angles_degrees": {"Cl–Ge–Cl": [100]}, "centre's_charge_e": {"intrinsic": 0.61, "Bader": 1.14}, "dipole_moment_D": 2.1, "highest_filled_level_eV": -8.22, "orbital_gap_eV": 5.13, "zero_point_energy_kJ_per_mol": 5.6, "entropy_at_298_K_J_per_mol_K": 296, "strongest_harmonic_infrared_bands_[cm⁻¹,km/mol]": [[155, 2], [380, 124], [403, 49]], "atoms_Å": "Ge 0.000 0.000 0.000; Cl 1.237 0.302 -1.771; Cl 1.312 -1.291 1.171"}}, {"species": "pyridine", "name": "pyridine", "formula": "C5H5N", "smiles": "c1ccncc1", "spin": "singlet"}], "run_times": ["search over shapes, conformers and spins, with the learned potential OrbMol-v2, 3 runs (3 to 14 atoms): 12 to 71 s each on 4 vCPUs (AMD EPYC).", "PBE0-D3(BJ) relaxations and vibrations, in the DFT code (14 atoms): 178 s on 8 vCPUs (AMD EPYC).", "single points in four functionals, with PBE0's charges and bond orders, in the DFT code (14 atoms): 136 s on 8 vCPUs (AMD EPYC).", "PBE0-D3(BJ) relaxations and vibrations, in the DFT code, 2 runs (3 to 11 atoms): 23 to 89 s each on 4 vCPUs (AMD EPYC).", "single points in four functionals, with PBE0's charges and bond orders, in the DFT code, 2 runs (3 to 11 atoms): 13 to 44 s each on 4 vCPUs (AMD EPYC).", "CCSD(T) in a triple-zeta basis, and MP2 in a quadruple-zeta one, in the DFT code, 2 runs (11 to 14 atoms): 17 to 424 s each on 16 vCPUs (AMD EPYC).", "CCSD(T) in a triple-zeta basis, and MP2 in a quadruple-zeta one, in the DFT code (3 atoms): 6 s on 4 vCPUs (AMD EPYC).", "PBE0-D3(BJ) single points of the two unrelaxed fragments, in the DFT code (3 atoms): 9 s on 4 vCPUs (AMD EPYC)."]}